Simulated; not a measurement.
{"formula": "Zr3Pd2Zn", "space_group": "P4mm", "property": "electric field gradients and quadrupole couplings", "method": {"name": "r²SCAN", "program": "our DFT code", "known_error": "In our tests on 74 crystals, none a known magnet or with a U, 83 quadrupole couplings lay typically 10% from the measured ones, but small ones can be far off, and in four salts with nearly degenerate d orbitals Fe's Mössbauer splittings were mostly 1.6 to 3 times too large."}, "notes": ["The gradients are for atoms at rest. Vzz is the tensor's principal value of largest size. A coupling is the size of eQVzz/h, for the isotope's tabulated quadrupole moment Q (Stone, IAEA, INDC(NDS)-0833, 2021). A site's number counts its element's sites in the structure's order.", "The gradients are those of the magnetic state, whose order, uneven filling of the orbitals or slight distortion can give a site a gradient or an asymmetry that the structure's symmetry forbids. Where it makes a site's atoms differ, the largest is given. An NQR line leaves out the hyperfine field of that order, which would split it."], "caution": "Some of these results are doubtful; see the notes after them.", "values": {"sites": {"Zr1": {"Vzz_1e21_V_per_m2": -0.04, "asymmetry": 0.0, "isotope": "91Zr", "quadrupole_coupling_size_MHz": 0.184, "highest_NQR_line_MHz": 0.055}, "Zr2": {"Vzz_1e21_V_per_m2": 2.56, "asymmetry": 0.0, "isotope": "91Zr", "quadrupole_coupling_size_MHz": 10.9, "highest_NQR_line_MHz": 3.26}, "Zr3": {"Vzz_1e21_V_per_m2": 3.75, "asymmetry": 0.0, "isotope": "91Zr", "quadrupole_coupling_size_MHz": 16.0, "highest_NQR_line_MHz": 4.79}, "Pd1": {"Vzz_1e21_V_per_m2": -3.46, "asymmetry": 0.0, "isotope": "105Pd", "quadrupole_coupling_size_MHz": 55.1, "highest_NQR_line_MHz": 16.5}, "Pd2": {"Vzz_1e21_V_per_m2": -5.13, "asymmetry": 0.0, "isotope": "105Pd", "quadrupole_coupling_size_MHz": 81.9, "highest_NQR_line_MHz": 24.6}, "Zn": {"Vzz_1e21_V_per_m2": -0.38, "asymmetry": 0.0, "Vzz_axis": "along c (towards a neighbouring Zr)", "isotope": "67Zn", "quadrupole_coupling_size_MHz": 1.11, "highest_NQR_line_MHz": 0.332}}}, "structure": {"cell": {"a": 3.303, "c": 10.188}, "sites": [["Zr", "1a", 0, 0, 0], ["Zr", "1a", 0, 0, 0.341], ["Zr", "1b", 0.5, 0.5, 0.5429], ["Pd", "1a", 0, 0, 0.7048], ["Pd", "1b", 0.5, 0.5, 0.1747], ["Zn", "1b", 0.5, 0.5, 0.8345]], "relaxed_in": "r²SCAN", "starting_structure": "a calculated one from the Open Quantum Materials Database"}, "ground_state": {"method": "r²SCAN", "program": "our DFT code", "energy_above_hull_meV_per_atom": 56, "magnetic_order": "ferromagnetic", "kind_of_order_is_decided_in_this_method": false}, "notes_on_the_results": {"notes": ["The gradient at Pd1 and Pd2 is what is left of large parts that cancel. In our repeats of gradients over 0.3 × 10²¹ V/m² that passed our other checks, our DFT code's and VASP's sizes differed by over a quarter at 3 of 36 sites of Pd and 12 of 55 of Pt.", "At Zr1, Zr2, Zr3, Pd1 and Pd2, a coarser mesh of k-points may change the gradient by up to a quarter, or by 0.04 × 10²¹ V/m² where it is small.", "The remaining notes are on the crystal's structure and ground state.", "The magnetic order is undecided, since the lowest states are too close to rank with confidence. DFT often gives a metal weak moments that the real one lacks, so this one's may not be real."]}, "run_times": {"this_property": ["Our DFT code, r²SCAN single point with electric field gradients, 2 runs (6 atoms, spin-polarised): 92 s (1,800 k-points) and 97 s (3,528 k-points) on 16 vCPUs (AMD EPYC)."]}}